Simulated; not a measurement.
{"material": "amorphous Y₂O₃", "defect": "interstitial C", "method": "These results are calculated by density functional theory, in the hybrid HSE06 unless a key names another functional. The film is modelled by 6 periodic cells, with no surface, which were chosen from 12 for a low energy and a wide gap. First the learned potential PET-MAD-S 1.6 quenched them from the melt at about 600 K/ps, with springs to keep hot anions from pairing. r²SCAN then aged each by keeping whichever of over 100 local disturbances lowered it, and r²SCAN+rVV10 relaxed it to zero stress. Plain r²SCAN then relaxed its atoms once more. Each site is a random hollow of a cell. The film only relaxes about the defect, and isn't melted or annealed with it, so an impurity that was there during growth may be bonded otherwise. The search can move the defect by a bond or more, and to another place at each charge. Our plane-wave PAW DFT code relaxed each charge at fixed volume and spin, first in r²SCAN (500 eV) from distorted starts and from the neighbouring charges' structures, and then in HSE06 (450 eV) from the best of those, at the k-point (¼, ¼, ¼), with Γ too for the band edges. Spin–orbit coupling and zero-point motion are left out. Charged cells have Kumagai and Oba's correction, and vertical levels that of Gake et al., both in our own code, with the film's dielectric constants from perturbation theory in r²SCAN, at Γ in one to three of its cells.", "known_error": "In our tests, mostly on vacancies, H and main-group guests in oxides and nitrides, a site's thermodynamic level in HSE06 moved by 0.05 eV in VASP at the same structures (root mean square), by 0.2 in a cell four times as large, and by 0.2 with 60% more starts, which moved a mean of six sites by 0.1. Most hardly moved, and a few by 1 eV or more. Those starts moved HSE06's vertical levels by 0.4 eV, and formation energies in both HSE06 and r²SCAN by 0.2, apart from two sites in Si₃N₄. Where we compared them, HSE06's gaps of such cells lay from about 1.5 eV under measured ones (SiO₂ and AlN) to about 1 over (Nb₂O₅), so whether a level near an edge is in a real film's gap isn't settled.", "check_against_measurements": "In HSE06, eleven vertical levels in amorphous oxides were 0.9 eV from measured absorption, photoemission and detrapping energies (root mean square), which misses our bar of 0.6, though an absorption also has the attraction that these leave out. The error in a change was 1.2 eV, against 2.1 for predicting none. HSE06's thermodynamic levels in two silicate glasses failed against redox potentials in melts: under 80% of pairs were in order, and changes were worse than predicting none. A melt compensates each charge and these cells don't, and the errors follow the defect's charge, by about 1 eV for each unit.", "definitions": "A level is the Fermi level at which two relaxed charges are equal in energy, whatever barrier lies between them. A vertical level keeps the atoms of its first charge, and has no attraction between electron and hole. Each method's edges are its own highest filled and lowest empty levels of the same cell with nothing added. They can be tail states, and they and the film's own traps can lie on the miscoordinated atoms that a fast quench leaves. U is the level at which a charge gains an electron less that at which it loses one. It is given only at sites where every carrier is on or beside the defect, and the spin on the C changes in both steps with no bond between anions made or broken, so its mean needn't be the difference of the mean levels. A carrier counts as spread if under about half of it lies in a sphere of 15 atoms' volume. So small a cell can't hold a shallow, hydrogen-like state. A state with no unpaired electron is spin-restricted. Each method has its own state of each charge, which is the lowest that it found, except that one with a spread carrier has to be 0.7 eV lower to count, and one with a carrier trapped elsewhere 0.5 eV. Charges that weren't tried can be lower, as the film itself can trap further carriers. A bond is any contact within 0.45 Å of the covalent radii's sum that no third atom bridges at over 80°. Formation energies have the Fermi level at the method's own valence edge, and exchange atoms with graphite. They leave out what the glass itself gained, where undoing the defect shows a gain. If the C held all the change, its formal valence would be the charge. An atom's spin or share is that in its Voronoi cell.", "charges_tried": ["+4", "+3", "+2", "+1", "0", "−1", "−2", "−3", "−4"], "site": "5 of 6", "place_angstrom": [5.8, 2.97, 3.06], "the_host_cells_atoms_by_number_of_bonds_in_r2scan": {"O": {"3": 5, "4": 52, "5": 5, "6": 1}, "Y": {"5": 7, "6": 26, "7": 9}}, "structure_before_relaxing_made_from_the_r2scan_host": {"lattice_angstrom": [[11.606, -0.071, -0.115], [-0.07, 11.748, 0.019], [-0.113, 0.019, 11.492]], "positions_angstrom": {"O1": [10.02, 11.46, 0.29], "O2": [5.83, 6.68, 4.53], "O3": [5.12, 6.99, 0.14], "O4": [5.86, 2.16, 5.34], "O5": [7.75, 8.79, 0.05], "O6": [5.95, 8.96, 6.65], "O7": [10.16, 11.5, 8.87], "O8": [7.33, 9.49, 8.81], "O9": [3.07, 3.75, 8.38], "O10": [5.1, 6.6, 9.06], "O11": [9.35, 2.87, 2.49], "O12": [8.07, 8.99, 4.51], "O13": [7.64, 5.45, 11.16], "O14": [9.3, 3.18, 8.11], "O15": [1.24, 4.76, 2.59], "O16": [7.51, 0.63, 9.1], "O17": [7.93, 6.79, 2.24], "O18": [1.16, 11.25, 11.47], "O19": [6.03, 9.17, 2.44], "O20": [0.23, 3.73, 6.17], "O21": [3.71, 4.1, 11.32], "O22": [0.75, 6.33, 7.71], "O23": [4.55, 1.02, 8.85], "O24": [3.56, 6.6, 2.32], "O25": [1.36, 7.39, 4.32], "O26": [1.28, 2.33, 0.4], "O27": [5.48, 4.69, 6.63], "O28": [10.47, 6.17, 4.54], "O29": [8.05, 6.95, 6.63], "O30": [3.5, 7.1, 6.79], "O31": [1.9, 6.81, 10.3], "O32": [2.93, 2.12, 5.91], "O33": [4.46, 9.83, 8.83], "O34": [0.55, 2.98, 9.22], "O35": [1.55, 0.53, 8.9], "O36": [5.76, 4.65, 2.21], "O37": [11.71, 2.28, 3.41], "O38": [7.71, 11.38, 6.36], "O39": [3.32, 11.13, 2.91], "O40": [9.93, 2.49, 11.21], "O41": [8.01, 4.54, 4.17], "O42": [1.34, 8.44, 1.75], "O43": [7.36, 2.76, 0.34], "O44": [10.38, 8.77, 10.64], "O45": [3.64, 4.59, 4.29], "O46": [10.52, 8.72, 7.36], "O47": [6.99, 11.58, 0.38], "O48": [9.33, 1.84, 5.33], "O49": [1.23, 9.65, 5.9], "O50": [4.47, 11.13, 6.07], "O51": [4.02, 9.57, 11.51], "O52": [10.23, 5.37, 1.35], "O53": [5.89, 11.7, 3.49], "O54": [3.1, 2.28, 2.96], "O55": [11.45, 0.51, 6.31], "O56": [3.75, 8.88, 4.64], "O57": [10.14, 8.36, 1.98], "O58": [1.7, 9.36, 8.74], "O59": [6.21, 3.4, 9.33], "O60": [-1.37, 5.92, 9.82], "O61": [0.49, 11.15, 2.89], "O62": [3.98, 0.79, 0.1], "O63": [8.89, 11.62, 3.09], "Y64": [11.05, 4.48, 8.16], "Y65": [1.29, 2.04, 7.31], "Y66": [5.9, 6.76, 6.98], "Y67": [10.87, 0.44, 4.15], "Y68": [3.0, 7.7, 0.5], "Y69": [3.5, 4.34, 1.99], "Y70": [5.75, 9.66, 4.62], "Y71": [9.14, 1.1, 7.5], "Y72": [5.92, 11.11, 7.82], "Y73": [2.93, 10.94, 10.0], "Y74": [8.73, 1.19, 1.16], "Y75": [2.66, 2.59, 10.25], "Y76": [5.09, 10.95, 1.5], "Y77": [8.31, 9.07, 6.86], "Y78": [11.31, 3.44, 1.38], "Y79": [1.81, 3.44, 4.46], "Y80": [5.71, 8.55, 10.22], "Y81": [5.97, 1.46, 10.52], "Y82": [1.9, 9.57, 3.72], "Y83": [8.55, 10.51, 10.28], "Y84": [10.03, 3.69, 4.56], "Y85": [9.22, 7.06, 0.11], "Y86": [4.16, 0.9, 4.5], "Y87": [3.44, 6.72, 4.57], "Y88": [11.41, 0.99, 10.36], "Y89": [11.44, 9.84, 0.88], "Y90": [5.53, 5.09, 10.64], "Y91": [0.03, 6.72, 2.7], "Y92": [8.31, 6.74, 4.47], "Y93": [8.25, 9.46, 2.32], "Y94": [2.88, 5.96, 8.52], "Y95": [5.84, 4.29, 4.56], "Y96": [0.21, 10.6, 7.73], "Y97": [4.86, 2.85, 7.46], "Y98": [8.44, 3.7, 10.05], "Y99": [0.1, 7.53, 6.05], "Y100": [5.78, 7.0, 2.2], "Y101": [7.98, 4.49, 1.81], "Y102": [2.11, 0.73, 1.7], "Y103": [7.55, 0.89, 4.58], "Y104": [3.33, 9.3, 6.91], "Y105": [0.04, 7.68, 9.42], "C106": [5.8, 2.97, 3.06]}}, "gap_in_hse06_ev": 5.01, "gap_in_r2scan_ev": 3.98, "levels": [{"charges": "+4/+3", "above_valence_edge_in_hse06_ev": 3.2, "below_conduction_edge_in_hse06_ev": 1.81, "above_valence_edge_in_r2scan_ev": 2.32}, {"charges": "+3/+2", "above_valence_edge_in_hse06_ev": 2.42, "below_conduction_edge_in_hse06_ev": 2.59, "above_valence_edge_in_r2scan_ev": 1.51}, {"charges": "+2/+1", "above_valence_edge_in_hse06_ev": 3.31, "below_conduction_edge_in_hse06_ev": 1.7, "above_valence_edge_in_r2scan_ev": 2.38}, {"charges": "+1/0", "above_valence_edge_in_hse06_ev": 3.19, "below_conduction_edge_in_hse06_ev": 1.82, "above_valence_edge_in_r2scan_ev": 2.56}, {"charges": "0/−1", "above_valence_edge_in_hse06_ev": 3.47, "below_conduction_edge_in_hse06_ev": 1.54, "above_valence_edge_in_r2scan_ev": 2.65}, {"charges": "−1/−2", "above_valence_edge_in_hse06_ev": 3.78, "below_conduction_edge_in_hse06_ev": 1.23, "above_valence_edge_in_r2scan_ev": 2.97}, {"charges": "−2/−3", "above_valence_edge_in_hse06_ev": 3.98, "below_conduction_edge_in_hse06_ev": 1.03, "above_valence_edge_in_r2scan_ev": 2.99}, {"charges": "−3/−4", "above_valence_edge_in_hse06_ev": 4.1, "below_conduction_edge_in_hse06_ev": 0.91, "above_valence_edge_in_r2scan_ev": 3.38}, {"charges": "+4/+2", "above_valence_edge_in_hse06_ev": 2.81, "below_conduction_edge_in_hse06_ev": 2.2, "above_valence_edge_in_r2scan_ev": 1.91}, {"charges": "+2/0", "above_valence_edge_in_hse06_ev": 3.25, "below_conduction_edge_in_hse06_ev": 1.76, "above_valence_edge_in_r2scan_ev": 2.47}], "vertical_levels": [{"from_charge": "+3", "to_charge": "+4", "above_valence_edge_in_hse06_ev": 0.73, "below_conduction_edge_in_hse06_ev": 4.28}, {"from_charge": "+2", "to_charge": "+3", "above_valence_edge_in_hse06_ev": -0.5, "below_conduction_edge_in_hse06_ev": 5.51, "notes_on_hse06": ["Here it lies within the valence band."]}, {"from_charge": "+2", "to_charge": "+1", "above_valence_edge_in_hse06_ev": 4.72, "below_conduction_edge_in_hse06_ev": 0.29}, {"from_charge": "+1", "to_charge": "+2", "above_valence_edge_in_hse06_ev": 1.82, "below_conduction_edge_in_hse06_ev": 3.19}, {"from_charge": "+1", "to_charge": "0", "above_valence_edge_in_hse06_ev": 5.06, "below_conduction_edge_in_hse06_ev": -0.05, "notes_on_hse06": ["Here it lies within the conduction band."]}, {"from_charge": "0", "to_charge": "+1", "above_valence_edge_in_hse06_ev": 1.23, "below_conduction_edge_in_hse06_ev": 3.79}, {"from_charge": "0", "to_charge": "−1", "above_valence_edge_in_hse06_ev": 4.68, "below_conduction_edge_in_hse06_ev": 0.33}, {"from_charge": "−1", "to_charge": "0", "above_valence_edge_in_hse06_ev": 2.2, "below_conduction_edge_in_hse06_ev": 2.81}, {"from_charge": "−1", "to_charge": "−2", "above_valence_edge_in_hse06_ev": 4.84, "below_conduction_edge_in_hse06_ev": 0.17}, {"from_charge": "−2", "to_charge": "−1", "above_valence_edge_in_hse06_ev": 2.66, "below_conduction_edge_in_hse06_ev": 2.35}, {"from_charge": "−3", "to_charge": "−2", "above_valence_edge_in_hse06_ev": 2.5, "below_conduction_edge_in_hse06_ev": 2.51}, {"from_charge": "−3", "to_charge": "−4", "above_valence_edge_in_hse06_ev": 5.18, "below_conduction_edge_in_hse06_ev": -0.17, "notes_on_hse06": ["Here it lies within the conduction band."]}, {"from_charge": "−4", "to_charge": "−3", "above_valence_edge_in_hse06_ev": 2.95, "below_conduction_edge_in_hse06_ev": 2.06}], "u_by_charge_in_hse06_ev": {"+3": -0.78, "+2": 0.9, "+1": -0.12, "0": 0.29, "−1": 0.31, "−2": 0.2, "−3": 0.12}, "states_in_hse06": [{"charge": "+4", "unpaired_electrons": 0, "lowest_of_the_charges_tried_at_fermi_levels": "below 2.81 eV", "formation_energy_in_r2scan_ev": -4.61, "correction_included_in_hse06_ev": 1.74, "bonds_of_the_added_C": "O at 1.26, O at 1.28, O at 1.29 Å", "unpaired_electrons_tried_in_either_method": [0], "starts": {"HSE06": 1, "r²SCAN": 10}, "largest_force_ev_per_angstrom": 0.031, "relaxed_positions_of_atoms_that_moved_over_0.15_angstrom": {"O3": [5.14, 6.8, 0.06], "O9": [4.09, 4.05, 9.24], "O10": [5.24, 6.76, 8.96], "O13": [7.76, 5.33, 11.28], "O14": [10.34, 2.66, 8.57], "O16": [7.55, 0.48, 9.04], "O21": [4.73, 3.49, 11.87], "O22": [0.83, 6.49, 7.67], "O23": [4.64, 1.17, 8.85], "O26": [1.36, 2.5, 0.3], "O32": [2.88, 2.21, 6.08], "O34": [1.59, 3.76, 8.65], "O35": [1.58, 0.9, 9.1], "O36": [5.79, 4.25, 2.2], "O40": [9.83, 2.49, 11.41], "O43": [6.82, 2.7, 1.02], "O48": [9.25, 1.93, 5.48], "O58": [1.6, 9.45, 8.84], "O59": [6.96, 3.35, 9.49], "O60": [-1.31, 5.79, 9.67], "Y64": [11.36, 4.59, 7.98], "Y65": [1.07, 2.01, 7.3], "Y69": [3.29, 4.38, 2.07], "Y74": [8.73, 1.11, 1.3], "Y75": [2.82, 2.48, 10.17], "Y81": [6.17, 1.5, 10.34], "Y90": [5.77, 5.12, 10.22], "Y97": [4.72, 2.81, 7.36], "Y98": [8.99, 3.94, 10.02], "Y100": [5.81, 7.14, 2.1], "Y101": [8.27, 4.62, 1.9], "C106": [5.81, 3.44, 1.2]}}, {"charge": "+3", "unpaired_electrons": 1, "carriers": "on or beside the defect", "formation_energy_in_r2scan_ev": -2.29, "correction_included_in_hse06_ev": 1.02, "bonds_of_the_added_C": "O at 1.35, O at 1.37, O at 1.38 Å", "atoms_with_most_spin": [{"atom": "C106", "spin": 0.62}, {"atom": "O43", "spin": 0.11, "from_the_added_atom_angstrom": 1.4, "bonds": "C at 1.35, Y at 2.42, Y at 2.42, Y at 2.45 Å"}, {"atom": "O36", "spin": 0.1, "from_the_added_atom_angstrom": 1.4, "bonds": "C at 1.38, Y at 2.41, Y at 2.46, Y at 2.47, Y at 2.74 Å"}], "other_minima": [{"uncorrected_energy_over_this_in_hse06_ev": 0.18, "unpaired_electrons": 1}], "unpaired_electrons_tried_in_either_method": [1], "starts": {"HSE06": 2, "r²SCAN": 20}, "largest_force_ev_per_angstrom": 0.027, "relaxed_positions_of_atoms_that_moved_over_0.15_angstrom": {"O3": [5.13, 6.85, 0.09], "O9": [4.15, 4.09, 9.21], "O10": [5.28, 6.75, 9.0], "O13": [7.79, 5.36, 11.2], "O14": [10.3, 2.67, 8.54], "O21": [4.72, 3.49, 11.8], "O22": [0.84, 6.46, 7.64], "O23": [4.61, 1.25, 8.92], "O26": [1.35, 2.45, 0.24], "O32": [2.63, 1.95, 5.81], "O34": [1.63, 3.72, 8.62], "O35": [1.58, 0.84, 9.08], "O36": [5.83, 4.35, 2.15], "O40": [9.82, 2.5, 11.37], "O43": [6.93, 2.76, 0.91], "O48": [9.25, 1.94, 5.46], "O55": [11.27, 0.4, 6.35], "O59": [6.88, 3.36, 9.31], "O60": [-1.29, 5.73, 9.62], "Y64": [11.39, 4.54, 7.95], "Y65": [1.11, 1.96, 7.25], "Y74": [8.73, 1.15, 1.3], "Y75": [2.88, 2.48, 10.09], "Y90": [5.74, 5.14, 10.37], "Y97": [5.39, 2.95, 7.69], "Y98": [8.97, 3.94, 9.96], "Y101": [8.2, 4.59, 1.85], "C106": [5.73, 3.25, 1.32]}}, {"charge": "+2", "unpaired_electrons": 0, "carriers": "on or beside the defect", "lowest_of_the_charges_tried_at_fermi_levels": "above 2.81 eV and below 3.25 eV", "formation_energy_in_r2scan_ev": -0.78, "correction_included_in_hse06_ev": 0.51, "bonds_of_the_added_C": "O at 1.28, O at 1.34, Y at 2.66 Å", "other_minima": [{"uncorrected_energy_over_this_in_hse06_ev": 0.11, "unpaired_electrons": 0}], "unpaired_electrons_tried_in_either_method": [0, 2], "starts": {"HSE06": 2, "r²SCAN": 30}, "largest_force_ev_per_angstrom": 0.048, "relaxed_positions_of_atoms_that_moved_over_0.15_angstrom": {"O36": [5.82, 4.47, 2.0], "O40": [9.7, 2.57, 11.25], "O43": [6.8, 2.68, 1.25], "O59": [6.52, 3.42, 9.7], "Y69": [3.32, 4.31, 1.97], "Y97": [4.67, 2.79, 7.32], "Y98": [8.67, 4.0, 9.91], "Y101": [8.29, 4.7, 1.87], "C106": [6.09, 3.17, 2.19]}}, {"charge": "+1", "unpaired_electrons": 1, "carriers": "on or beside the defect", "formation_energy_in_r2scan_ev": 1.59, "correction_included_in_hse06_ev": 0.15, "bonds_of_the_added_C": "O at 1.37, O at 1.47, Y at 2.62 Å", "atoms_with_most_spin": [{"atom": "C106", "spin": 0.6}, {"atom": "O43", "spin": 0.13, "from_the_added_atom_angstrom": 1.4, "bonds": "C at 1.37, Y at 2.47, Y at 2.49, Y at 2.54 Å"}], "unpaired_electrons_tried_in_either_method": [1], "starts": {"HSE06": 1, "r²SCAN": 24}, "largest_force_ev_per_angstrom": 0.028, "relaxed_positions_of_atoms_that_moved_over_0.15_angstrom": {"O23": [4.57, 1.17, 8.82], "O36": [5.84, 4.63, 1.95], "O40": [9.71, 2.56, 11.23], "O43": [6.79, 2.76, 1.05], "O54": [2.94, 2.22, 2.98], "O59": [6.51, 3.45, 9.62], "Y64": [11.19, 4.45, 8.07], "Y97": [4.69, 2.82, 7.31], "Y98": [8.67, 4.01, 9.91], "Y101": [8.2, 4.62, 1.89], "C106": [6.06, 3.2, 2.13]}}, {"charge": "0", "unpaired_electrons": 2, "carriers": "on or beside the defect", "lowest_of_the_charges_tried_at_fermi_levels": "above 3.25 eV and below 3.47 eV", "formation_energy_in_r2scan_ev": 4.15, "bonds_of_the_added_C": "O at 1.30, Y at 2.44, Y at 2.59, Y at 2.60 Å", "atoms_with_most_spin": [{"atom": "C106", "spin": 1.19}, {"atom": "O47", "spin": 0.37, "from_the_added_atom_angstrom": 1.3, "bonds": "C at 1.30, Y at 2.45, Y at 2.49, Y at 2.57 Å"}], "other_minima": [{"uncorrected_energy_over_this_in_hse06_ev": 0.38, "unpaired_electrons": 0}, {"uncorrected_energy_over_this_in_hse06_ev": 0.48, "unpaired_electrons": 2}], "unpaired_electrons_tried_in_either_method": [0, 2], "starts": {"HSE06": 3, "r²SCAN": 40}, "largest_force_ev_per_angstrom": 0.039, "relaxed_positions_of_atoms_that_moved_over_0.15_angstrom": {"O4": [5.79, 2.16, 5.2], "O8": [7.4, 9.71, 8.79], "O9": [3.99, 4.27, 8.89], "O10": [5.6, 6.91, 9.07], "O11": [9.52, 2.89, 2.5], "O14": [9.79, 2.95, 8.38], "O16": [7.06, 1.34, 7.85], "O20": [0.13, 3.75, 5.95], "O21": [4.18, 3.65, 11.5], "O22": [0.65, 6.51, 7.57], "O23": [4.32, 1.39, 9.25], "O26": [1.32, 2.43, 0.2], "O27": [5.95, 4.62, 6.7], "O32": [2.61, 2.0, 5.83], "O33": [4.48, 10.03, 8.9], "O34": [1.29, 3.86, 8.64], "O35": [1.42, 0.86, 8.98], "O37": [11.99, 2.03, 3.07], "O38": [7.81, 11.19, 6.2], "O39": [3.14, 11.21, 3.02], "O43": [7.45, 2.71, 0.6], "O47": [7.4, 11.91, -0.73], "O53": [5.79, 11.57, 3.6], "O58": [1.69, 9.55, 8.81], "O59": [6.52, 3.38, 9.6], "O61": [0.37, 11.0, 2.98], "O62": [3.91, 0.67, 0.39], "Y64": [11.01, 4.68, 8.0], "Y65": [1.04, 2.11, 7.18], "Y73": [2.94, 11.11, 10.11], "Y75": [2.72, 2.79, 10.03], "Y76": [4.86, 10.85, 1.66], "Y80": [5.76, 8.7, 10.26], "Y81": [5.57, 1.88, 11.09], "Y83": [8.91, 10.18, 10.22], "Y90": [5.53, 5.2, 10.39], "Y94": [2.66, 5.82, 8.38], "Y97": [5.48, 2.83, 7.76], "Y98": [8.57, 3.66, 10.16], "Y99": [-0.05, 7.68, 5.96], "Y102": [2.03, 0.87, 1.77], "C106": [6.89, -0.31, 0.31]}}, {"charge": "−1", "unpaired_electrons": 1, "carriers": "on or beside the defect", "lowest_of_the_charges_tried_at_fermi_levels": "above 3.47 eV and below 3.78 eV", "formation_energy_in_r2scan_ev": 6.8, "correction_included_in_hse06_ev": 0.03, "bonds_of_the_added_C": "O at 1.39, Y at 2.42, Y at 2.48, Y at 3.06 Å", "atoms_with_most_spin": [{"atom": "C106", "spin": 0.62}, {"atom": "O47", "spin": 0.17, "from_the_added_atom_angstrom": 1.4, "bonds": "C at 1.39, Y at 2.30, Y at 2.33, Y at 2.52 Å"}], "other_minima": [{"uncorrected_energy_over_this_in_hse06_ev": 1.36, "unpaired_electrons": 3}], "unpaired_electrons_tried_in_either_method": [1, 3], "starts": {"HSE06": 2, "r²SCAN": 57}, "largest_force_ev_per_angstrom": 0.044, "relaxed_positions_of_atoms_that_moved_over_0.15_angstrom": {"O4": [5.78, 2.17, 5.14], "O5": [7.78, 8.6, -0.03], "O8": [7.37, 9.7, 8.81], "O9": [3.98, 4.22, 8.89], "O10": [5.41, 6.86, 9.03], "O11": [9.51, 2.89, 2.52], "O14": [9.81, 2.94, 8.39], "O16": [7.05, 1.35, 7.72], "O20": [0.14, 3.75, 5.97], "O21": [4.18, 3.64, 11.5], "O22": [0.67, 6.5, 7.6], "O23": [4.34, 1.34, 9.2], "O26": [1.31, 2.41, 0.2], "O27": [5.91, 4.62, 6.68], "O32": [2.62, 1.99, 5.81], "O33": [4.45, 10.01, 8.87], "O34": [1.31, 3.83, 8.67], "O35": [1.41, 0.82, 8.96], "O37": [11.99, 2.03, 3.08], "O38": [7.84, 11.16, 6.22], "O39": [3.18, 11.2, 2.98], "O43": [7.45, 2.75, 0.6], "O47": [7.45, 12.09, -0.81], "O53": [5.83, 11.56, 3.58], "O58": [1.67, 9.52, 8.8], "O59": [6.54, 3.36, 9.55], "O61": [0.38, 11.0, 2.96], "O62": [3.86, 0.68, 0.34], "Y64": [11.05, 4.66, 8.03], "Y65": [1.07, 2.1, 7.18], "Y69": [3.65, 4.3, 1.99], "Y73": [2.93, 11.09, 10.09], "Y75": [2.75, 2.73, 10.06], "Y76": [4.95, 10.89, 1.6], "Y81": [5.64, 1.77, 11.05], "Y83": [8.74, 10.27, 10.36], "Y90": [5.52, 5.14, 10.39], "Y94": [2.71, 5.85, 8.42], "Y97": [5.46, 2.82, 7.73], "Y98": [8.56, 3.63, 10.17], "Y99": [0.0, 7.66, 5.97], "C106": [6.99, -0.29, 0.29]}}, {"charge": "−2", "unpaired_electrons": 0, "carriers": "on or beside the defect", "lowest_of_the_charges_tried_at_fermi_levels": "above 3.78 eV and below 3.98 eV", "formation_energy_in_r2scan_ev": 9.76, "correction_included_in_hse06_ev": 0.29, "bonds_of_the_added_C": "O at 1.50, Y at 2.31, Y at 2.41, Y at 2.48 Å", "other_minima": [{"uncorrected_energy_over_this_in_hse06_ev": 0.32, "unpaired_electrons": 0}, {"uncorrected_energy_over_this_in_hse06_ev": 1.07, "unpaired_electrons": 0}], "unpaired_electrons_tried_in_either_method": [0, 2], "starts": {"HSE06": 3, "r²SCAN": 43}, "largest_force_ev_per_angstrom": 0.015, "relaxed_positions_of_atoms_that_moved_over_0.15_angstrom": {"O4": [5.75, 2.18, 5.11], "O5": [7.8, 8.55, 0.0], "O8": [7.36, 9.66, 8.8], "O9": [3.95, 4.22, 8.9], "O10": [5.32, 6.86, 9.05], "O14": [9.78, 2.94, 8.4], "O16": [7.0, 1.36, 7.63], "O20": [0.13, 3.79, 6.04], "O21": [4.14, 3.67, 11.51], "O22": [0.69, 6.5, 7.61], "O23": [4.3, 1.33, 9.16], "O26": [1.27, 2.37, 0.24], "O27": [5.86, 4.64, 6.69], "O32": [2.63, 2.01, 5.84], "O33": [4.44, 9.99, 8.85], "O34": [1.29, 3.81, 8.72], "O35": [1.38, 0.81, 8.97], "O38": [7.85, 11.14, 6.23], "O43": [7.39, 2.79, 0.57], "O47": [7.61, 12.23, -0.87], "O53": [5.83, 11.56, 3.6], "O58": [1.67, 9.52, 8.77], "O59": [6.5, 3.36, 9.5], "O62": [3.86, 0.7, 0.31], "Y64": [11.05, 4.66, 8.06], "Y65": [1.06, 2.1, 7.21], "Y73": [2.94, 11.08, 10.07], "Y75": [2.74, 2.73, 10.09], "Y80": [5.71, 8.7, 10.29], "Y81": [5.67, 1.72, 10.98], "Y83": [8.65, 10.3, 10.4], "Y88": [11.33, 0.87, 10.45], "Y90": [5.5, 5.14, 10.4], "Y94": [2.73, 5.88, 8.45], "Y97": [5.4, 2.82, 7.7], "Y98": [8.51, 3.58, 10.19], "Y99": [0.02, 7.66, 5.98], "C106": [6.92, -0.32, 0.13]}}, {"charge": "−3", "unpaired_electrons": 1, "carriers": "on or beside the defect", "lowest_of_the_charges_tried_at_fermi_levels": "above 3.98 eV and below 4.10 eV", "formation_energy_in_r2scan_ev": 12.76, "correction_included_in_hse06_ev": 0.49, "bonds_of_the_added_C": "Y at 2.40, Y at 2.41, Y at 2.44, Y at 2.78 Å", "atoms_with_most_spin": [{"atom": "C106", "spin": 0.76}], "other_minima": [{"uncorrected_energy_over_this_in_hse06_ev": 0.44, "unpaired_electrons": 1}], "unpaired_electrons_tried_in_either_method": [1], "starts": {"HSE06": 2, "r²SCAN": 43}, "largest_force_ev_per_angstrom": 0.016, "relaxed_positions_of_atoms_that_moved_over_0.15_angstrom": {"O2": [5.81, 6.8, 4.45], "O3": [4.97, 6.99, -0.03], "O4": [5.83, 1.27, 6.37], "O6": [5.78, 9.17, 6.63], "O7": [10.06, 11.36, 8.86], "O9": [3.61, 4.45, 9.0], "O10": [5.15, 6.95, 8.92], "O11": [9.63, 3.03, 2.36], "O14": [9.56, 2.93, 8.23], "O15": [0.47, 4.7, 3.26], "O16": [7.19, 0.54, 9.3], "O18": [1.16, 11.52, 11.6], "O19": [6.06, 9.19, 2.3], "O20": [0.2, 3.6, 6.07], "O21": [4.63, 3.55, 11.42], "O22": [0.76, 6.04, 7.7], "O23": [3.85, 1.47, 9.04], "O24": [3.68, 7.17, 2.38], "O26": [1.86, 2.88, 0.82], "O27": [5.69, 4.61, 6.5], "O28": [10.39, 6.43, 4.62], "O29": [7.9, 6.98, 6.58], "O30": [3.6, 7.01, 6.62], "O31": [1.78, 7.01, 10.36], "O32": [3.19, 2.51, 6.16], "O33": [4.43, 10.16, 8.86], "O34": [0.99, 2.56, 9.12], "O35": [1.42, -0.24, 8.92], "O36": [5.91, 4.8, 2.21], "O37": [11.91, 1.84, 3.43], "O38": [8.0, 11.25, 6.48], "O39": [3.16, 11.15, 2.91], "O40": [10.31, 2.45, 11.19], "O43": [7.75, 2.81, 0.27], "O44": [10.45, 8.56, 10.66], "O45": [3.68, 4.56, 3.95], "O46": [10.36, 8.45, 7.52], "O47": [7.08, 11.69, 0.59], "O48": [9.36, 1.76, 5.2], "O49": [0.19, 9.78, 5.41], "O50": [2.9, 11.39, 6.29], "O51": [4.01, 9.72, 11.56], "O52": [10.38, 5.55, 1.12], "O53": [5.72, 11.28, 4.02], "O54": [3.01, 2.03, 3.35], "O55": [11.47, 0.49, 6.51], "O56": [3.6, 8.98, 4.78], "O57": [10.04, 8.48, 1.94], "O58": [1.55, 8.64, 7.85], "O59": [6.49, 3.45, 9.26], "O60": [-1.31, 5.47, 9.62], "O61": [0.33, 11.01, 2.8], "O62": [4.18, 0.87, 0.29], "Y64": [11.4, 4.04, 8.02], "Y65": [1.9, 1.27, 7.4], "Y67": [10.9, 0.12, 4.32], "Y68": [2.96, 7.89, 0.55], "Y69": [4.23, 3.29, 2.04], "Y70": [5.74, 9.19, 4.47], "Y71": [9.41, 1.04, 7.3], "Y72": [6.09, 11.24, 7.75], "Y73": [3.09, 11.29, 10.27], "Y74": [8.9, 1.24, 1.28], "Y75": [2.84, 2.92, 10.39], "Y76": [5.09, 11.16, 1.75], "Y78": [11.45, 3.64, 1.27], "Y80": [5.64, 8.71, 10.19], "Y81": [6.03, 1.74, 10.81], "Y83": [8.34, 10.68, 10.32], "Y84": [10.2, 3.64, 4.4], "Y85": [9.1, 7.19, 0.21], "Y86": [4.14, 0.84, 4.77], "Y87": [3.41, 6.68, 4.43], "Y88": [11.41, 0.8, 10.19], "Y90": [5.54, 5.18, 10.31], "Y91": [-0.15, 6.82, 2.82], "Y94": [2.81, 6.41, 8.51], "Y95": [5.96, 4.24, 4.41], "Y96": [0.07, 10.33, 7.63], "Y97": [4.97, 2.95, 7.61], "Y98": [8.71, 3.82, 10.01], "Y100": [5.79, 6.98, 1.96], "Y102": [1.79, 0.83, 2.04], "Y105": [-0.2, 7.32, 9.37], "C106": [6.01, 2.14, 3.18]}}, {"charge": "−4", "unpaired_electrons": 0, "carriers": "on or beside the defect", "lowest_of_the_charges_tried_at_fermi_levels": "above 4.10 eV", "formation_energy_in_r2scan_ev": 16.14, "correction_included_in_hse06_ev": 1.26, "bonds_of_the_added_C": "Y at 2.31, Y at 2.33, Y at 2.34, Y at 2.41, Y at 2.70 Å", "other_minima": [{"uncorrected_energy_over_this_in_hse06_ev": 0.28, "unpaired_electrons": 0}], "unpaired_electrons_tried_in_either_method": [0], "starts": {"HSE06": 3, "r²SCAN": 28}, "largest_force_ev_per_angstrom": 0.015, "relaxed_positions_of_atoms_that_moved_over_0.15_angstrom": {"O3": [5.02, 6.95, 0.02], "O4": [5.88, 2.22, 4.1], "O7": [10.09, 11.64, 8.74], "O9": [3.62, 4.2, 8.87], "O10": [5.12, 6.77, 8.97], "O16": [6.53, 1.49, 6.71], "O19": [5.97, 9.03, 2.35], "O21": [4.05, 3.82, 11.53], "O23": [4.26, 1.31, 9.12], "O27": [5.63, 4.64, 6.58], "O32": [3.07, 2.28, 5.99], "O34": [0.87, 3.0, 9.07], "O35": [1.44, 0.38, 8.83], "O38": [7.9, 11.11, 6.37], "O39": [3.22, 11.21, 3.0], "O47": [7.4, 12.26, -2.29], "O50": [4.21, 11.22, 6.22], "O53": [5.85, 11.34, 3.74], "O55": [11.81, 0.33, 6.06], "O59": [6.46, 3.42, 9.35], "O62": [3.89, 0.7, 0.24], "Y64": [11.16, 4.38, 8.13], "Y65": [1.37, 1.86, 7.22], "Y70": [5.8, 9.36, 4.56], "Y71": [8.71, 1.2, 7.55], "Y75": [2.81, 2.64, 10.27], "Y81": [6.0, 1.43, 10.74], "Y83": [8.39, 10.61, 10.32], "Y90": [5.45, 5.07, 10.42], "Y93": [8.12, 9.61, 2.18], "Y94": [2.91, 6.17, 8.54], "Y97": [5.11, 2.87, 7.66], "Y98": [8.55, 3.8, 10.11], "Y100": [5.82, 6.91, 2.02], "C106": [7.09, -0.31, 0.5]}}]}